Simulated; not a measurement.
{"formula": "Ga3Al", "space_group": "Imm2", "property": "plasma frequency and Fermi velocity", "method": {"name": "r²SCAN", "program": "The DFT code and BoltzTraP2 26.3.1", "known_error": "In our tests on 28 metals, its plasma frequencies missed the measured ones by 13% in the median and were mostly too high, most of all in the magnets Fe and FeSn, at 1.7 and 2.6 times the measured."}, "notes": ["BoltzTraP2 interpolated the bands from 1173 irreducible k-points. The sums over the Fermi surface are at 300 K, without spin–orbit coupling. The plasma frequency is Drude's, unscreened. All electrons are taken to have one mean free path λ, which isn't calculated. Correlations that make electrons heavier are left out."], "values": {"plasma_frequency_eV": 11.97, "rms_fermi_velocity_1e5_m_per_s": 15.8, "resistivity_times_mean_free_path_1e-16_ohm_m2": 5.63, "lowest_plasma_frequency_eV": 11.45, "highest_plasma_frequency_eV": 12.71, "resistivity_times_mean_free_path_along_best_axis_1e-16_ohm_m2": 5.09, "resistivity_times_mean_free_path_along_worst_axis_1e-16_ohm_m2": 5.99}, "structure": {"cell": {"a": 2.848, "b": 9.87, "c": 4.936}, "sites": [["Ga", "2a", 0, 0, 0], ["Ga", "4d", 0, 0.2355, 0.3429], ["Al", "2b", 0, 0.5, 0.0179]], "relaxed_in": "r²SCAN", "starting_structure": "a calculated one from the Alexandria database"}, "ground_state": {"method": "r²SCAN", "program": "dft", "energy_above_hull_meV_per_atom": 144, "magnetic_order": "none"}, "notes_on_the_results": {"notes": ["The plasma frequency is 12.71 eV along c, 11.71 along a and 11.45 along b, with a root mean square of 11.97. On their own k-mesh, these sums have 0.38 states per eV and atom at the Fermi level.", "The resistivity times λ is 5.09 × 10⁻¹⁶ Ω m² along c, 5.89 along a and 5.99 along b, with a harmonic mean of 5.63.", "The remaining notes are on the crystal's structure and ground state.", "Another structure of this formula, one from the Materials Project in space group I4/mmm, lies 16 meV per atom below the crystal."]}, "run_times": {"this_property": ["r²SCAN single point with band energies, 4 runs (4 atoms, 648 k-points): from 11 s (bands at 171 k-points) to 33 s (bands at 320 k-points) on 4 vCPUs, summing to 90 s.", "r²SCAN single point with band energies (4 atoms, 648 k-points, bands at 1,173 k-points): 9 s on 16 vCPUs (AMD EPYC).", "BoltzTraP2, band interpolation and Boltzmann transport, 3 runs (4 atoms, 5 bands): from 10 s (171 irreducible k-points) to 13 s (1,173 irreducible k-points) on 4 vCPUs (Intel Xeon), summing to 33 s.", "Together these used 11 vCPU-minutes."]}}